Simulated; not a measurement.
{"property": "migration barrier of a dopant or an impurity", "host": "SiGe", "host_structure": "ordered zinc-blende", "guest": "Ca", "defect": "interstitial Ca", "charge": 2, "unpaired_electrons": 0, "choice_of_charge": "Only this charge was tried. It needn't be the stable one at a given Fermi level.", "definition": "The highest point of the lowest path that was found on which the guest can travel without end in at least one direction, counted from the defect's lowest form (a form is a relaxed local minimum), at a fixed charge and spin. As for diffusion in equilibrium, the path needn't pass through that form, though a guest that starts there has to get out of it first. The guest may take a host atom's site while that atom stays beside it (within 3.3 Å for the lowest form, unless the path has a lower one, and about 4.7 Å on the way, or 0.3 Å more in the larger cell). It leaves out the energy to form the defect, and any trapping at others.", "method": "Plane-wave PAW DFT in our DFT code, on the host's r²SCAN lattice, with the supercell fixed and all atoms free. Forms were relaxed from many starts and joined by climbing-image elastic bands, in r²SCAN at 420 eV, in 64 sites with 2×2×2 k-points. The search then went on from its low forms and hops in 216 sites with one mean-value k-point. In all it took 44 relaxations and 12 bands in r²SCAN. r²SCAN's barrier is from single points on the deciding structures, at 520 eV with 2×2×2 k-points. HSE06's adds to each of those the change from r²SCAN to HSE06 in the 64-site cell, where both relaxed the forms and the bands. HSE06 had no search of its own. The barrier has no spin polarisation. Single points at 420 eV, with the searches' k-points, then tested the lowest form and the highest saddle against r²SCAN's triplet and, if that lay under 2.5 eV above, against a start with opposite spins. Warnings about magnetism can come from those. A charged cell has a uniform background, and no correction, which would nearly cancel in a barrier. There is no zero-point, thermal, spin–orbit or added dispersion term.", "known_errors": "Against measured barriers of interstitials, r²SCAN missed 13 in covalent semiconductors, mostly silicon, by 0.11 eV on average (at worst 0.75 too low); 5 of H, Li and He in TiO₂, SnO₂ and In₂O₃ by 0.42 eV on average (at worst 1.15 too low); and 10 loosely measured ones, most in nitrides, by 0.43 eV on average (at worst 1.15 too low). HSE06 did about as well. None was of a halogen or in HfO₂, ZrO₂ or Al₂O₃, and a measured barrier can include trapping or be along a harder direction. The search can miss a lower form or path. A second one, with other random starts and twice the effort, moved 3 of 97 barriers by over 0.1 eV. VASP, on the same structures, came within 0.02 eV of 18 r²SCAN barriers of closed-shell defects in hosts with a gap, on average, and 0.11 at worst.", "migration_barrier_eV": {"r2SCAN": 1.54, "HSE06": 1.57}, "r2SCAN_barrier_is_for_travel": "in all three dimensions", "directions": {"about": "These are r²SCAN's as relaxed, and those by extent count from form A. Directions and planes are in the conventional cell, and stand for their equivalents, which together may span more dimensions than one path does. All but the lowest had a lighter search, and so are upper bounds.", "r2SCAN_barriers_by_extent_of_travel_eV": {"in all three dimensions": 1.52}}, "path": {"about": "Structures and energies here are r²SCAN's as relaxed, before the final single points, and energies count from form A. A letter stands for all of a form's copies by symmetry, and a hop may be taken either way. Up to five of the lowest forms are listed, with those on the path. Other atoms than those named may lie well off their sites.", "forms": {"A": {"r2SCAN_energy_eV": 0.0, "is": "Ca between the sites. Nearest to the guest are 4 Ge at 2.62 to 2.63 Å and 6 Si at 2.88 Å."}, "B": {"r2SCAN_energy_eV": 0.02, "is": "Ca between the sites. Nearest to the guest are 4 Si at 2.62 to 2.63 Å and 6 Ge at 2.88 Å."}, "C": {"r2SCAN_energy_eV": 1.61, "is": "Ca between the sites. Nearest to the guest are 4 Si at 2.72 to 2.85 Å, 3 Ge at 2.81 to 2.82 Å and 3 Ge at 3.13 to 3.34 Å."}}, "hops": [{"hop": 1, "between": ["A", "B"], "largest_moves": "Ca by 2.4 Å", "r2SCAN_energies_along_it_eV": [0.0, 0.58, 1.52, 1.05, 0.25, 0.02], "is_the_highest": true}], "a_sequence_of_hops_that_repeats": [1, 1], "at_the_highest_saddle": "Nearest to the guest are 3 Si at 2.60 Å and 3 Ge at 2.61 Å."}, "r2SCAN_as_relaxed_by_sites_in_the_supercell_eV": {"64": 1.61, "216": 1.52, "64, for the larger cell's form and saddle": 1.61}, "structures": {"about": "The cells are the host's r²SCAN ones. The atoms are those within 4.5 Å of the guest, in Å from it, as r²SCAN relaxed them. The saddle needn't lie beside the lowest form.", "space_group": "F-43m (216)", "conventional_cell_ang": [[5.545, 0.0, 0.0], [0.0, 5.545, 0.0], [0.0, 0.0, 5.545]], "supercell_ang": [[0.0, 0.0, 16.635], [16.635, 0.0, 0.0], [0.0, 16.635, 0.0]], "lowest_form": ["Ca 0.00 0.00 0.00", "Ge -1.51 1.51 1.52", "Ge 1.51 -1.51 1.52", "Ge -1.51 -1.52 -1.51", "Ge 1.52 1.52 -1.51", "Si 0.00 0.00 -2.88", "Si 0.00 2.88 0.00", "Si 2.88 0.00 0.00", "Si -2.88 0.00 0.00", "Si 0.00 -2.88 0.00", "Si 0.00 0.00 2.88"], "highest_saddle": ["Ca 0.00 0.00 0.00", "Si 0.81 0.81 2.34", "Si 0.81 -2.34 -0.81", "Si -2.34 0.81 -0.81", "Ge 2.34 -0.82 0.82", "Ge -0.82 -0.82 -2.34", "Ge -0.82 2.34 0.82", "Ge 2.03 2.03 -2.03", "Si -2.05 -2.05 2.05", "Si 3.50 0.67 -0.67", "Si 0.67 0.67 -3.50", "Si 0.67 3.50 -0.67", "Ge -0.68 -3.51 0.68", "Ge -3.51 -0.68 0.68", "Ge -0.68 -0.68 3.51"]}, "warnings_in_any_run_including_those_set_aside": {"cutoff_below_recommended": "The cutoff of 420 eV is below the recommended 500 eV.", "lost_moment": "An atom or the cell lost its initial magnetic moment."}, "run_times": ["a first look at one charge, with several r²SCAN relaxations side by side, in our DFT code (65 atoms): 480 s on 16 vCPUs (AMD EPYC).", "a stretch of the search, which is many r²SCAN relaxations and elastic bands, in our DFT code, 3 runs (65 to 217 atoms): 265 to 2,182 s each on 16 vCPUs (AMD EPYC).", "r²SCAN single point, in our DFT code, 2 runs (65 atoms): 66 to 69 s each on 16 vCPUs (AMD EPYC).", "r²SCAN single point, at the higher cutoff and on the finer mesh, in our DFT code, 3 runs (217 atoms): 295 to 334 s each on 16 vCPUs (AMD EPYC).", "relaxations in r²SCAN and then in HSE06, in our DFT code, 2 runs (65 atoms): 134 to 143 s each on 16 vCPUs (AMD EPYC).", "elastic bands in r²SCAN and then in HSE06, with their ends' relaxations, in our DFT code (65 atoms): 565 s on 16 vCPUs (AMD EPYC).", "HSE06 single point, in our DFT code (65 atoms): 131 s on 16 vCPUs (AMD EPYC).", "r²SCAN single points that test a closed shell against spin-polarised states, in our DFT code (217 atoms): 1,127 s on 16 vCPUs (AMD EPYC).", "r²SCAN and HSE06 single points that test a closed shell against spin-polarised states, in our DFT code, 2 runs (65 atoms): 935 to 952 s each on 16 vCPUs (AMD EPYC)."]}